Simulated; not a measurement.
{"formula": "Tl5Sb2Br12", "space_group": "C2/m", "property": "Mössbauer parameters", "of": {"nucleus": "121Sb"}, "method": {"name": "r²SCAN+rVV10", "program": "dft", "known_error": "In our tests its isomer shifts missed 16 measured ones by 0.5 mm/s on average, and its quadrupole couplings missed 83 measured ones of various elements, three of them Sb's, by 10% in the median."}, "notes": ["The parameters are for atoms at rest. Velocities are for the γ ray of 37.13 keV. The coupling is eQVzz, for the ground level's tabulated quadrupole moment Q of −543 mb (Stone, IAEA, INDC(NDS)-0833, 2021).", "The hyperfine field rests on the calculated magnetic order, leaves out its orbital and dipolar parts, and isn't given as a value. At Sb in Pd₂MnSb it was 15% too large (Phys. Rev. C 13, OSTI 7362589).", "The isomer shift is against InSb, from the density at the nucleus by a straight line that is fitted to the measured shifts of 16 sites. In our tests that line put InSb itself at +0.47 mm/s, and not at zero. How well it ranks similar crystals hasn't been tested.", "Spin–orbit coupling is left out, which can move the gradients at and beside Tl and Sb. In our tests it moved some heavy elements' by next to nothing, and Bi's in Bi₂Se₃ by over half.", "The gradients are those of the magnetic state, whose order, uneven filling of the orbitals or slight distortion can give a site a gradient or an asymmetry that the structure's symmetry forbids.", "The remaining notes are on the crystal's structure and ground state.", "r²SCAN+rVV10 can choose the wrong magnetic order, or give one to a crystal that really has none."], "caution": "The crystal's structure or ground state is in some doubt; see the notes after the results.", "values": {"sites": {"Sb": {"isomer_shift_mm_per_s": -9.7, "quadrupole_coupling_mm_per_s": 4.84, "Vzz_1e21_V_per_m2": -11.0, "asymmetry": 0.21, "Vzz_axis": "towards a neighbouring Br", "contact_hyperfine_field_T": null}}}, "structure": {"cell": {"a": 18.304, "b": 8.11, "c": 9.592, "beta": 114.5}, "sites": [["Tl", "2a", 0, 0, 0], ["Tl", "4i", 0.2504, 0, 0.0259], ["Tl", "4i", 0.2987, 0, 0.6266], ["Sb", "4h", 0, 0.2595, 0.5], ["Br", "4i", -0.0257, 0, 0.6733], ["Br", "4i", 0.5046, 0, 0.2904], ["Br", "8j", 0.1239, 0.2543, 0.079], ["Br", "8j", 0.1652, 0.2571, 0.6635]], "relaxed_in": "r²SCAN+rVV10", "starting_structure": "a calculated one from the Alexandria database"}, "ground_state": {"method": "r²SCAN+rVV10", "program": "dft", "energy_above_hull_meV_per_atom": 85, "magnetic_order": "antiferromagnetic"}, "notes_on_the_results": {"notes": ["At Sb the calculation gives a contact hyperfine field of size 1.5 T.", "By Löwdin's projections, Sb's valence shell holds 1.97 s and 2.14 p electrons, of which the p orbital along the axis of Vzz holds 0.76 electrons, and the two across it 0.69 each on average. These counts move charge from anions to cations, so they compare only between sites with like neighbours, and to about 0.03 electron. In our tests an imbalance of under 0.2 electron followed the gradient poorly. In a few test crystals an s electron was worth about −19 mm/s of shift, and a p electron +1.", "The remaining notes are on the crystal's structure and ground state.", "The crystal's relaxation moved far from the starting structure.", "The ground state's band edges weren't searched for again with spin–orbit coupling, so its gap with that may be too wide.", "In r²SCAN+rVV10, a gap as narrow as this crystal's is often half the real one, or less."]}, "run_times": {"this_property": ["r²SCAN+rVV10 single point with electric field gradients (38 atoms, 36 k-points, spin-polarised): 2.5 min on 16 vCPUs (Intel Xeon).", "r²SCAN+rVV10 single point (38 atoms, 36 k-points, spin-polarised): 4.0 min on 16 vCPUs (Intel Xeon).", "Together these used 1.7 vCPU-hours."]}}